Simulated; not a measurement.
{"formula": "C", "space_group": "Fd-3m", "property": "surface energy and band edges", "of": {"face": "(1 1 0)", "termination": "half a plane of C, with C at 1.26 Å beneath it as cut"}, "method": {"name": "r²SCAN on a slab, with HSE06 for the band edges that are marked so", "program": "dft", "known_error": "In our tests on ten faces, ionisation energies were on average 0.4 eV off in HSE06 and 0.8 in r²SCAN, and up to 1.1 and 1.7 too low (MgO), and seven faces' affinities 0.3 and 0.4 eV off on average, and up to 0.9 and 1.2; the surface energy is untested."}, "notes": ["The band edges given are the crystal's own.", "Broken C–C bonds may be left dangling, and a face that rebonds can have a far lower energy and other band edges.", "The surface stress is rough: in our test on one face of a metal, it went from 0.8 to 1.9 N/m with the mesh and the thickness.", "The cut leaves half of one plane on each side, and a face that ends in a whole plane can have very different values. The measurements needn't be of this ending.", "The cut breaks 22.3 C–C (1.54 Å) bonds per nm², for the two new faces together.", "The slab is bare and stoichiometric. A learned potential (PET-OMat) chose its cut and starting positions, from which r²SCAN relaxed it, with its middle held. A reconstruction may have been missed.", "The remaining notes are on the crystal's structure and ground state.", "A real form can lie above another if it is made at high pressure or temperature. DFT can also misrank two forms, as r²SCAN puts rutile above anatase, and hcp Co above bcc.", "The gap in r²SCAN is typically 20 to 30% too narrow, by our tests."], "caution": "Some of these results are doubtful; see the notes after them.", "values": {"surface_energy_J_per_m2": 4.9, "ionisation_energy_eV": 5.68, "electron_affinity_eV": 1.32, "ionisation_energy_hse06_eV": 6.17, "electron_affinity_hse06_eV": 0.87, "work_function_eV": 4.82, "gap_at_face_eV": 0.0, "tensile_surface_stress_averaged_over_directions_N_per_m": 1.2, "outer_atoms_move_out_from_slab_middle_A": {"C": -0.13}}, "measured": ["The measured electron affinity is 0.5 eV, on the (100) face, for the bare surface with a 2×1 reconstruction (quoted by Nebel, arXiv:2005.03893, 2020).", "The measured electron affinity is 0.38 eV, on the (111) face, for the bare surface with a 2×1 reconstruction, on a single crystal (quoted by Nebel, arXiv:2005.03893, 2020).", "A measured value depends on the face, and on how clean and flat the surface was.", "Measured: electron affinity 1.4 eV (diamond, single crystal, (110) face, oxygen-terminated surface, UPS).", "Measured: electron affinity 0.6 eV (diamond, single crystal, (110) face, clean surface, UPS).", "Measured on C (diamond, Fd-3m): ionisation energy 6.02 eV (single crystal, photoelectric threshold, type IIb, photoemission).", "Measured on C (diamond, Fd-3m): ionisation energy 6.02 eV (298 K, photoelectric threshold).", "Measured on C (diamond, Fd-3m): surface energy 5 J/m² (freshly cleaved, rounded value).", "Measured on C (diamond, Fd-3m): work function 4.8 eV (photoelectric).", "Measured on C (diamond, Fd-3m): work function 4.8 eV (natural diamond)."], "structure": {"origin_choice": 2, "cell": {"a": 3.56}, "sites": [["C", "8a", 0.125, 0.125, 0.125]], "relaxed_in": "r²SCAN", "starting_structure": "a measured one from the Crystallography Open Database", "slab": {"atoms": 64, "thickness_A": 20.1, "surface_cell": {"a": 2.52, "b": 7.12, "gamma": 90.0}}}, "ground_state": {"method": "r²SCAN", "program": "dft", "energy_above_hull_meV_per_atom": 113, "magnetic_order": "none"}, "notes_on_the_results": {"notes": ["The face has states of its own at the Fermi level. Moments or a larger reconstruction could open a gap and lower the energy.", "HSE06 was run on a mesh that is coarse for a slab with no gap, so its band edges are less sure.", "Another cut of this face gives 5.63 J/m².", "The remaining notes are on the crystal's structure and ground state.", "Another structure of this formula, a measured one (COD 1200018) in space group R-3m, whose strongest bonds, judged by their lengths, form layers, lies 113 meV per atom below the crystal."]}, "run_times": {"this_property": ["The learned potential PET-OMat, screening and relaxations of candidate slabs, 4 runs (at most 128 atoms): from 32 s (1 face) to 1.9 min (7 faces) on 16 vCPUs, summing to 4.0 min.", "r²SCAN relaxation in a fixed cell, 2 runs (cell with vacuum): 10 s (16 atoms, 49 k-points, 5 steps) and 13 s (24 atoms, 35 k-points, 4 steps) on 4 vCPUs (AMD EPYC).", "r²SCAN relaxation in a fixed cell, 8 runs (cell with vacuum): from 8 s (16 atoms, 225 k-points, 2 steps) to 2.7 min (48 atoms, 90 k-points, 6 steps) on 16 vCPUs, summing to 8.1 min.", "r²SCAN single point, 11 runs: from 2 s (4 atoms, 448 k-points) to 37 s (32 atoms, 96 k-points, cell with vacuum) on 4 vCPUs, summing to 2.6 min.", "r²SCAN single point, 5 runs: from 8 s (22 atoms, 484 k-points, cell with vacuum) to 59 s (64 atoms, 176 k-points, cell with vacuum) on 16 vCPUs, summing to 1.8 min.", "HSE06 single point with band energies (2 atoms, 432 k-points, bands at 2 k-points): 8 s on 16 vCPUs (Intel Xeon).", "r²SCAN single point with band energies, 2 runs (2 atoms, bands at 1 k-point): 1 s (432 k-points) and 1 s (8×8×8 k-mesh) on 4 vCPUs (AMD EPYC).", "r²SCAN single point with band energies (48 atoms, 32 k-points, bands at 48 k-points, cell with vacuum): 21 s on 16 vCPUs (Intel Xeon).", "HSE06 single point, 4 runs (cell with vacuum): from 13 s (16 atoms, 64 k-points) to 2.2 min (48 atoms, 24 k-points) on 16 vCPUs, summing to 3.5 min.", "Together these used 5.0 vCPU-hours.", "These runs were for 4 cuts of its faces together."]}}